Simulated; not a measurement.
{"formula": "Y4GeO8", "space_group": "Pnma", "property": "point defect", "of": {"defect": "Zr on Y's site", "site": ["Y", "4c", 0.0202, 0.25, 0.0251]}, "method": {"name": "HSE06 supercell at one k-point, with the atoms held where r²SCAN left them after a search in PBEsol, and corrected for its size", "program": "VASP 6.6.1, with our DFT code for the band gap and the permittivities, and pydefect 0.10.1 for the correction"}, "notes": ["VASP then ran HSE06 on four of the defect's structures and on the perfect cell, with the atoms held. Those are the states that were stable in r²SCAN or might become so, with any other spin that lay lowest in PBEsol but that neither of the two could hold, and the hybrid hasn't tested any other charge. The valence-band top is the perfect cell's highest level, moved by r²SCAN's step from its k-point to the true top, and the gap of 5.0 eV is HSE06's by our DFT code.", "Where Zr has a partly filled d or f shell, its levels are less sure, since its structures and spins come from semilocal functionals, and a hybrid too can misplace such a shell.", "Each charge's spin was chosen at a k-point that splits degenerate levels, and in PBEsol unless another came close there, so a higher one may be the true one. Only the nearest neighbours are listed, so longer bonds may be left out.", "The remaining notes are on the crystal's structure and ground state.", "The gap in r²SCAN is typically 20 to 30% too narrow, by our tests."], "caution": "Some of these results are doubtful; see the notes after them.", "structure": {"cell": {"a": 18.201, "b": 7.098, "c": 5.438}, "sites": [["Y", "4c", 0.0202, 0.25, 0.0251], ["Y", "4c", 0.2157, 0.25, 0.0289], ["Y", "8d", 0.0975, 0.0067, 0.531], ["Ge", "4c", 0.3205, 0.25, 0.491], ["O", "4c", 0.1215, 0.25, 0.2767], ["O", "4c", 0.1214, 0.25, 0.7764], ["O", "4c", 0.3356, 0.25, 0.8132], ["O", "4c", 0.4016, 0.25, 0.3114], ["O", "8d", 0.0095, 0.5258, 0.2575], ["O", "8d", 0.2261, 0.5557, 0.8645]], "relaxed_in": "r²SCAN", "starting_structure": "a guess, made by putting other elements into another crystal's structure, and relaxing or resizing it with learned potentials"}, "values": {"host_band_gap_eV": 5.0, "stable_charges": null, "transition_levels": [{"charges": "+1/-1", "above_valence_band_eV": null, "below_conduction_band_eV": null}]}, "ground_state": {"method": "r²SCAN", "program": "our DFT code", "energy_above_hull_meV_per_atom": 0, "magnetic_order": "none"}, "notes_on_the_results": {"notes": ["Charges from +1 to −1 were calculated, in a supercell of 104 atoms whose images lie 8.9 Å apart. There, at one mean-value k-point, away from Γ, VASP relaxed 13 defect structures with PBEsol, and then, with r²SCAN, the best at each charge that the defect held. A relaxation stops, often at its first step in the second functional, once it is predicted to gain under 4 meV more in the first or 8 meV in the second, and that gain is counted. One that runs out of steps may have up to 50 meV left. The size correction (after Kumagai and Oba) uses a static permittivity of 11.3 to 15.3 by axis. Of three sites it is on the one that is lowest at a charge of +1, by 0.45 and 0.97 eV in PBEsol. Its other charges were started only there, and on another site its levels may differ.", "The study in r²SCAN has these doubts. At a charge of −1, but for the move of the conduction-band bottom to HSE06's, electrons are bound hardly more deeply than in the perfect crystal, if at all, and may lie on the host. So that charge isn't counted. Whether a charge more negative than +1 is stable isn't known, since that turns on an energy that this method can't give. The hybrid ran only on its structures, so a level beside a charge of −1 isn't settled here either.", "As the Fermi level rises through the gap, the defect's charge seems to go from +1 to −1. (+1/−1) isn't settled, and came out 3.73 eV above the valence-band top and 1.27 eV below the conduction-band bottom. It takes more than one electron at once (negative U), and there the charge 0 lies 0.52 eV higher.", "Counting from the valence-band top, the study from r²SCAN's energies, in the same gap, has (+1/−1) at 3.66 eV. Not all of that study's levels are settled.", "At a charge of +1, it has 7 O at 2.15 to 2.24 Å, where Y had 7 O at 2.28 to 2.34 Å. At a charge of −1, it has 7 O at 2.10 to 2.28 Å, where Y had 7 O at 2.28 to 2.34 Å.", "HSE06 often makes so wide a gap too narrow, by a few tenths of an eV or, in the widest, by over 2 eV, so levels may lie further from one edge or both than is given, and one just inside the true gap may be missed."], "on_the_method": {"known_error": "Twenty donors' levels were 0.13 eV from measured ones on average, but the eight deeper than 0.1 eV were 0.3 off and the worst 1.2."}}, "run_times": {"this_property": ["Our DFT code, r²SCAN single point (52 atoms, 16 k-points): 28 s on 4 vCPUs (Intel Xeon).", "Our DFT code, HSE06 single point with band energies (52 atoms, 12 k-points, bands at 1 k-point): 2.0 min on 32 vCPUs (AMD EPYC).", "Our DFT code, r²SCAN single point with band energies (52 atoms, 24 k-points, bands at 4 k-points): 14 s on 16 vCPUs (AMD EPYC).", "Our DFT code, r²SCAN DFPT Γ-point phonons, permittivity and Born charges with their ground state (52 atoms, 16 k-points, further k-points of its own for the field's response): 5.3 min on 16 vCPUs (Intel Xeon).", "pydefect, finite-size charge corrections, 22 runs: 2 to 7 s each on 4 vCPUs, summing to 83 s.", "Its runs, timed or not, include those on the perfect crystal, and the semilocal search for the defect's structures."]}}